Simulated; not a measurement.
{"formula": "C9H14AgN3O5", "space_group": "P-1", "property": "orbital make-up of the electronic states", "method": {"name": "r²SCAN+rVV10, with Löwdin's projections of the states", "program": "our DFT code", "known_error": "In our tests on 61 crystals, our DFT code and VASP agreed within 0.05 eV on a centre and 1 point on a share nine times in ten, but another choice of orbitals often changes a share by 10 to 60% of itself, and typically moves a centre by 0.1 eV, or by 0.3 for an early metal's d and 0.7 for a metal's p."}, "notes": ["Our DFT code projects the states on free atoms' orbitals, made orthogonal by Löwdin's method, and our own script averages over energy, so counts and shares are approximate.", "A shell's centre is the mean energy of the middle 80% of its filled states, over all its element's atoms, and its marks are the means around their 10% and 90% points. Its count includes its share of the bonds, so a formally empty shell has one too.", "Energies are from the valence-band top, and states are counted down to −12 eV. A shell may have gaps between its marks, so its centre is a mean and needn't be a level. Weight in a distant band can pull a mark far out, and the centre too.", "The shares of the highest filled and the lowest empty state are means over any states that are degenerate with them. Those within 0.3 eV can differ, since a flatter band nearby can outweigh that state.", "The rest of the states lies in shells that aren't named, such as most elements' outer s, or in no orbital, as between the atoms. Most metals' empty p shells aren't projected on, so their neighbours' counts and shares take in part of that weight.", "The remaining notes are on the crystal's structure and ground state.", "r²SCAN+rVV10 puts Cu's and Ag's filled d levels too high, so such a compound's gap is typically 0.6 to 1.1 eV too narrow, and can close."], "caution": "Some of these results are doubtful; see the notes after them.", "values": {"filled_shells": {"Ag 4d": {"electrons_per_atom": 9.8, "centre_eV": -2.35, "lower_mark_eV": -3.9, "upper_mark_eV": -1.3}, "C 2p": {"electrons_per_atom": 2.7, "centre_eV": -5.78, "lower_mark_eV": -10.0, "upper_mark_eV": -2.2}, "O 2p": {"electrons_per_atom": 4.6, "centre_eV": -4.21, "lower_mark_eV": -8.8, "upper_mark_eV": -1.6}, "N 2p": {"electrons_per_atom": 3.3, "centre_eV": -6.47, "lower_mark_eV": -9.5, "upper_mark_eV": -2.1}, "H 1s": {"electrons_per_atom": 0.6, "centre_eV": -6.57, "lower_mark_eV": -10.2, "upper_mark_eV": -3.9}}, "shares_within_0.3_eV_of_the_valence_band_top_percent": {"Ag 4d": 45, "N 2p": 24, "O 2p": 8, "C 2p": 4, "H 1s": 1, "the rest": 18}, "shares_within_0.3_eV_of_the_conduction_band_bottom_percent": {"O 2p": 42, "N 2p": 27, "C 2p": 26, "Ag 4d": 1, "the rest": 3}, "shares_of_the_highest_filled_state_percent": {"Ag 4d": 42, "N 2p": 25, "O 2p": 9, "C 2p": 4, "H 1s": 2, "the rest": 18}, "shares_of_the_lowest_empty_state_percent": {"O 2p": 44, "N 2p": 27, "C 2p": 25, "the rest": 3}}, "structure": {"cell": {"a": 7.111, "b": 9.043, "c": 9.899, "alpha": 70.93, "beta": 73.24, "gamma": 81.5}, "sites": [["Ag", "2i", 0.0912, 0.3609, 0.4147], ["C", "2i", 0.1267, 0.9807, 0.2065], ["C", "2i", 0.1656, 0.8886, 0.1121], ["C", "2i", 0.1923, 0.1314, 0.1488], ["C", "2i", 0.2535, 0.6155, 0.7237], ["C", "2i", 0.2642, 0.9422, 0.9642], ["C", "2i", 0.2911, 0.1882, 1.0003], ["C", "2i", 0.3265, 0.0942, 0.9073], ["C", "2i", 0.4599, 0.6531, 0.7138], ["C", "2i", 0.4375, 0.1522, 0.7475], ["O", "2i", -0.0338, 0.6977, 0.2854], ["O", "2i", 0.1772, 0.635, 0.1025], ["O", "2i", 0.222, 0.0414, 0.4988], ["O", "2i", 0.4467, 0.0655, 0.6681], ["O", "2i", 0.4847, 0.7188, 0.2968], ["N", "2i", 0.0994, 0.7297, 0.1702], ["N", "2i", 0.1846, 0.7019, 0.5904], ["N", "2i", 0.3875, 0.4001, 0.401], ["H", "2i", 0.0508, 0.9353, 0.3221], ["H", "2i", 0.1499, 0.6436, 0.8189], ["H", "2i", 0.1702, 0.8199, 0.5786], ["H", "2i", 0.1689, 0.2036, 0.2217], ["H", "2i", 0.2495, 0.4901, 0.7418], ["H", "2i", 0.2891, 0.6932, 0.4967], ["H", "2i", 0.2859, 0.057, 0.5681], ["H", "2i", 0.2922, 0.8681, 0.8933], ["H", "2i", 0.3341, 0.0068, 0.4287], ["H", "2i", 0.3446, 0.3051, 0.9551], ["H", "2i", 0.4122, 0.3431, 0.5025], ["H", "2i", 0.4035, 0.5164, 0.3795], ["H", "2i", 0.4691, 0.7791, 0.69], ["H", "2i", 0.4941, 0.5942, 0.8202]], "relaxed_in": "r²SCAN+rVV10", "starting_structure": "a measured one from the Crystallography Open Database"}, "ground_state": {"method": "r²SCAN+rVV10", "program": "our DFT code", "energy_above_hull_meV_per_atom": 269, "magnetic_order": "none"}, "notes_on_the_results": {"notes": ["What a shell has below the lowest energy that is counted, as in the 2s bands of N, O and F, is left out, so its count can be short. That limit may run through a band here, so the marks and centres of H 1s may depend on it.", "The remaining notes are on the crystal's structure and ground state.", "Its volume ends 7% smaller and its cell's b ends 7% shorter than in the measured structure from which it began. The calculation leaves out thermal and zero-point expansion."]}, "run_times": {"this_property": ["Our DFT code, r²SCAN+rVV10 single point with density of states (64 atoms, 36 k-points, 336-point k-mesh for the density of states): 2.3 min on 16 vCPUs (AMD EPYC)."]}}